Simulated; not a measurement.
{"material": "amorphous LaPO₄ on 4H-SiC", "family": "amorphous insulators on GaN and silicon carbide", "design": {"channel": "4H-SiC", "host": "La", "guest": "P", "share": 0.5, "nitrogen": 0}, "what": "one periodic stack of amorphous LaPO₄ and 4H-SiC(0001), with two interfaces", "formula": "La16C120H24O76P16Si120", "method": "Quenched from the melt with the learned potential PET-MAD, and partly relaxed in r²SCAN with the channel's inner planes held. The barriers use this stack's line-up, HSE06 edges for the channel, and dielectric-dependent PBE0 edges for the vibrating glass. The channel is two mirrored halves, whose backs are capped with hydrogen and face each other across a gap.", "check_against_measurements": {"summary": "Barriers for holes were compared with 18 photoemission values from three groups, mostly of simple oxides on GaN. A change of insulator within one group's values was 0.63 eV off, against 1.03 eV for predicting no change, but among the metal oxides alone it was hardly better than predicting no change. Barriers for electrons failed the same check (1.6 eV off, no better than no change), and oxynitrides, the interface's own dipole and the other properties are unchecked.", "properties": {"barrier for holes": {"bar": "missed, with an error in a change of 0.63 eV, where 0.5 was allowed and predicting no change gives 1.03", "least_change_taken_as_resolved": "0.65 eV"}}, "failed": {"barrier for electrons": "an error in a change of 1.63 eV, against a bar of 0.50 and 1.60 for predicting no change"}}, "known_limit": "Against 12 measured cases on GaN and SiC, ten of this method's conduction edges were within about 0.8 eV, as often high as low. MgO's was about 3 eV too low, and that of an oxide of Al and Ti 1.5 eV too high. So a change in the barrier for electrons between insulators was no better than predicting none.", "caveats": ["By our own rule, a cell is partly crystallised if its cations' strongest Bragg peak is over half a perfect crystal's. Glassy ones have 0.15 to 0.4 of it, and some lie between.", "The hybrid's gaps of these glasses can miss those of real films by about 2 eV either way. Silica's is 9.9 eV against a measured 8.9 (Afanas'ev and Stesmans, 2000), and MgO's barriers on GaN are 2.3 eV for holes and 0.1 for electrons, against a measured 1.2 and 2.8 (Supardan and colleagues, 2019)."], "quench_ps": 13.8, "partly_crystallised": false, "strongest_bragg_peak_of_the_cations": 0.255, "barriers_ev": {"electrons": 2.036, "holes": 2.322}, "r2scan_gap_at_one_k_point_ev": 2.09, "largest_force_left_ev_angstrom": 0.971, "structure_from_learned_potential": {"lattice_angstrom": [[9.228, 5.328, 0.0], [-9.228, 5.328, 0.0], [0.0, 0.0, 45.572]], "sites_fractional": [["Si", 0.9934, 0.4932, 0.602], ["Si", 0.1674, 0.8353, 0.5989], ["Si", 0.003, 0.9998, 0.5997], ["Si", 0.171, 0.3382, 0.5995], ["Si", 0.3344, 0.6662, 0.5995], ["Si", 0.3342, 0.1654, 0.6033], ["Si", 0.4949, 0.4986, 0.6007], ["Si", 0.6681, 0.8368, 0.6028], ["Si", 0.4993, 0.0023, 0.6018], ["Si", 0.6612, 0.3423, 0.603], ["Si", 0.8379, 0.6705, 0.5998], ["Si", 0.8349, 0.171, 0.6004], ["C", 0.1636, 0.6638, 0.5888], ["C", 0.3328, 0.0002, 0.5869], ["C", 0.1674, 0.1682, 0.5882], ["C", 0.3345, 0.5022, 0.5852], ["C", 0.5017, 0.8347, 0.5879], ["C", 0.495, 0.3336, 0.5872], ["C", 0.6669, 0.6673, 0.5891], ["C", 0.8345, 0.0018, 0.5884], ["C", 0.6673, 0.173, 0.5886], ["C", 0.8336, 0.5022, 0.5878], ["C", 0.0007, 0.8345, 0.5853], ["C", 0.002, 0.335, 0.5868], ["Si", 0.1657, 0.6657, 0.5462], ["Si", 0.3335, 0.0006, 0.546], ["Si", 0.1673, 0.167, 0.5463], ["Si", 0.3337, 0.5001, 0.5449], ["Si", 0.5007, 0.8337, 0.5463], ["Si", 0.4988, 0.3329, 0.5463], ["Si", 0.6664, 0.6666, 0.5464], ["Si", 0.8331, 0.0002, 0.5462], ["Si", 0.6664, 0.1683, 0.5468], ["Si", 0.8333, 0.5, 0.5462], ["Si", 0.0001, 0.8335, 0.5449], ["Si", 0.0003, 0.3339, 0.5456], ["C", 0.1667, 0.5, 0.5324], ["C", 0.3333, 0.8333, 0.5324], ["C", 0.1667, 1.0, 0.5324], ["C", 0.3333, 0.3333, 0.5324], ["C", 0.5, 0.6667, 0.5324], ["C", 0.5, 0.1667, 0.5324], ["C", 0.6667, 0.5, 0.5324], ["C", 0.8333, 0.8333, 0.5324], ["C", 0.6667, 1.0, 0.5324], ["C", 0.8333, 0.3333, 0.5324], ["C", 0.0, 0.6667, 0.5324], ["C", 0.0, 0.1667, 0.5324], ["Si", 0.1667, 0.5, 0.4908], ["Si", 0.3333, 0.8333, 0.4908], ["Si", 0.1667, 1.0, 0.4908], ["Si", 0.3333, 0.3333, 0.4908], ["Si", 0.5, 0.6667, 0.4908], ["Si", 0.5, 0.1667, 0.4908], ["Si", 0.6667, 0.5, 0.4908], ["Si", 0.8333, 0.8333, 0.4908], ["Si", 0.6667, 1.0, 0.4908], ["Si", 0.8333, 0.3333, 0.4908], ["Si", 0.0, 0.6667, 0.4908], ["Si", 0.0, 0.1667, 0.4908], ["C", 0.1667, 0.6667, 0.477], ["C", 0.3333, 0.0, 0.477], ["C", 0.1667, 0.1667, 0.477], ["C", 0.3333, 0.5, 0.477], ["C", 0.5, 0.8333, 0.477], ["C", 0.5, 0.3333, 0.477], ["C", 0.6667, 0.6667, 0.477], ["C", 0.8333, 0.0, 0.477], ["C", 0.6667, 0.1667, 0.477], ["C", 0.8333, 0.5, 0.477], ["C", 0.0, 0.8333, 0.477], ["C", 0.0, 0.3333, 0.477], ["Si", 0.1667, 0.6667, 0.4356], ["Si", 0.3333, 0.0, 0.4356], ["Si", 0.1667, 0.1667, 0.4356], ["Si", 0.3333, 0.5, 0.4356], ["Si", 0.5, 0.8333, 0.4356], ["Si", 0.5, 0.3333, 0.4356], ["Si", 0.6667, 0.6667, 0.4356], ["Si", 0.8333, 0.0, 0.4356], ["Si", 0.6667, 0.1667, 0.4356], ["Si", 0.8333, 0.5, 0.4356], ["Si", 0.0, 0.8333, 0.4356], ["Si", 0.0, 0.3333, 0.4356], ["C", 1.0, 0.5, 0.4219], ["C", 0.1667, 0.8333, 0.4219], ["C", 0.0, 0.0, 0.4219], ["C", 0.1667, 0.3333, 0.4219], ["C", 0.3333, 0.6667, 0.4219], ["C", 0.3333, 0.1667, 0.4219], ["C", 0.5, 0.5, 0.4219], ["C", 0.6667, 0.8333, 0.4219], ["C", 0.5, 1.0, 0.4219], ["C", 0.6667, 0.3333, 0.4219], ["C", 0.8333, 0.6667, 0.4219], ["C", 0.8333, 0.1667, 0.4219], ["Si", 1.0, 0.5, 0.3803], ["Si", 0.1667, 0.8333, 0.3803], ["Si", 0.0, 0.0, 0.3803], ["Si", 0.1667, 0.3333, 0.3803], ["Si", 0.3333, 0.6667, 0.3803], ["Si", 0.3333, 0.1667, 0.3803], ["Si", 0.5, 0.5, 0.3803], ["Si", 0.6667, 0.8333, 0.3803], ["Si", 0.5, 1.0, 0.3803], ["Si", 0.6667, 0.3333, 0.3803], ["Si", 0.8333, 0.6667, 0.3803], ["Si", 0.8333, 0.1667, 0.3803], ["C", 0.1667, 0.6667, 0.3665], ["C", 0.3333, 0.0, 0.3665], ["C", 0.1667, 0.1667, 0.3665], ["C", 0.3333, 0.5, 0.3665], ["C", 0.5, 0.8333, 0.3665], ["C", 0.5, 0.3333, 0.3665], ["C", 0.6667, 0.6667, 0.3665], ["C", 0.8333, 0.0, 0.3665], ["C", 0.6667, 0.1667, 0.3665], ["C", 0.8333, 0.5, 0.3665], ["C", 0.0, 0.8333, 0.3665], ["C", 0.0, 0.3333, 0.3665], ["H", 0.1667, 0.6667, 0.343], ["H", 0.3333, 0.0, 0.343], ["H", 0.1667, 0.1667, 0.343], ["H", 0.3333, 0.5, 0.343], ["H", 0.5, 0.8333, 0.343], ["H", 0.5, 0.3333, 0.343], ["H", 0.6667, 0.6667, 0.343], ["H", 0.8333, 0.0, 0.343], ["H", 0.6667, 0.1667, 0.343], ["H", 0.8333, 0.5, 0.343], ["H", 0.0, 0.8333, 0.343], ["H", 0.0, 0.3333, 0.343], ["Si", 0.0026, 0.5045, 0.0022], ["Si", 0.168, 0.8403, 0.9996], ["Si", 0.9942, 0.0013, 0.0006], ["Si", 0.1665, 0.3353, 0.0021], ["Si", 0.3347, 0.6635, 0.999], ["Si", 0.3333, 0.17, 0.998], ["Si", 0.5034, 0.5002, 0.9965], ["Si", 0.6682, 0.8334, 0.0001], ["Si", 0.4984, 0.9977, 0.999], ["Si", 0.667, 0.3343, 0.9967], ["Si", 0.8369, 0.6693, 0.0009], ["Si", 0.8369, 0.1766, 0.002], ["C", 0.1695, 0.6713, 0.0134], ["C", 0.3354, 0.0041, 0.0135], ["C", 0.1637, 0.1665, 0.0134], ["C", 0.3357, 0.4987, 0.0133], ["C", 0.5005, 0.8316, 0.0132], ["C", 0.5019, 0.3348, 0.0123], ["C", 0.6669, 0.6673, 0.0135], ["C", 0.8311, 0.0043, 0.0139], ["C", 0.6662, 0.1679, 0.0129], ["C", 0.8333, 0.4992, 0.0138], ["C", 0.0013, 0.8391, 0.0144], ["C", 0.0027, 0.3381, 0.016], ["Si", 0.1675, 0.6679, 0.0551], ["Si", 0.334, 0.0012, 0.0547], ["Si", 0.1664, 0.1663, 0.0551], ["Si", 0.3345, 0.4999, 0.0549], ["Si", 0.5, 0.8328, 0.0548], ["Si", 0.5007, 0.3338, 0.054], ["Si", 0.6658, 0.666, 0.0548], ["Si", 0.8326, 0.0004, 0.0556], ["Si", 0.6659, 0.1671, 0.0548], ["Si", 0.8325, 0.4992, 0.0551], ["Si", 0.0006, 0.8347, 0.0554], ["Si", 0.0005, 0.3342, 0.0565], ["C", 0.1667, 0.5, 0.0689], ["C", 0.3333, 0.8333, 0.0689], ["C", 0.1667, 1.0, 0.0689], ["C", 0.3333, 0.3333, 0.0689], ["C", 0.5, 0.6667, 0.0689], ["C", 0.5, 0.1667, 0.0689], ["C", 0.6667, 0.5, 0.0689], ["C", 0.8333, 0.8333, 0.0689], ["C", 0.6667, 1.0, 0.0689], ["C", 0.8333, 0.3333, 0.0689], ["C", 0.0, 0.6667, 0.0689], ["C", 0.0, 0.1667, 0.0689], ["Si", 0.1667, 0.5, 0.1105], ["Si", 0.3333, 0.8333, 0.1105], ["Si", 0.1667, 1.0, 0.1105], ["Si", 0.3333, 0.3333, 0.1105], ["Si", 0.5, 0.6667, 0.1105], ["Si", 0.5, 0.1667, 0.1105], ["Si", 0.6667, 0.5, 0.1105], ["Si", 0.8333, 0.8333, 0.1105], ["Si", 0.6667, 1.0, 0.1105], ["Si", 0.8333, 0.3333, 0.1105], ["Si", 0.0, 0.6667, 0.1105], ["Si", 0.0, 0.1667, 0.1105], ["C", 0.1667, 0.6667, 0.1243], ["C", 0.3333, 0.0, 0.1243], ["C", 0.1667, 0.1667, 0.1243], ["C", 0.3333, 0.5, 0.1243], ["C", 0.5, 0.8333, 0.1243], ["C", 0.5, 0.3333, 0.1243], ["C", 0.6667, 0.6667, 0.1243], ["C", 0.8333, 0.0, 0.1243], ["C", 0.6667, 0.1667, 0.1243], ["C", 0.8333, 0.5, 0.1243], ["C", 0.0, 0.8333, 0.1243], ["C", 0.0, 0.3333, 0.1243], ["Si", 0.1667, 0.6667, 0.1658], ["Si", 0.3333, 0.0, 0.1658], ["Si", 0.1667, 0.1667, 0.1658], ["Si", 0.3333, 0.5, 0.1658], ["Si", 0.5, 0.8333, 0.1658], ["Si", 0.5, 0.3333, 0.1658], ["Si", 0.6667, 0.6667, 0.1658], ["Si", 0.8333, 0.0, 0.1658], ["Si", 0.6667, 0.1667, 0.1658], ["Si", 0.8333, 0.5, 0.1658], ["Si", 0.0, 0.8333, 0.1658], ["Si", 0.0, 0.3333, 0.1658], ["C", 1.0, 0.5, 0.1794], ["C", 0.1667, 0.8333, 0.1794], ["C", 0.0, 0.0, 0.1794], ["C", 0.1667, 0.3333, 0.1794], ["C", 0.3333, 0.6667, 0.1794], ["C", 0.3333, 0.1667, 0.1794], ["C", 0.5, 0.5, 0.1794], ["C", 0.6667, 0.8333, 0.1794], ["C", 0.5, 1.0, 0.1794], ["C", 0.6667, 0.3333, 0.1794], ["C", 0.8333, 0.6667, 0.1794], ["C", 0.8333, 0.1667, 0.1794], ["Si", 1.0, 0.5, 0.221], ["Si", 0.1667, 0.8333, 0.221], ["Si", 0.0, 0.0, 0.221], ["Si", 0.1667, 0.3333, 0.221], ["Si", 0.3333, 0.6667, 0.221], ["Si", 0.3333, 0.1667, 0.221], ["Si", 0.5, 0.5, 0.221], ["Si", 0.6667, 0.8333, 0.221], ["Si", 0.5, 1.0, 0.221], ["Si", 0.6667, 0.3333, 0.221], ["Si", 0.8333, 0.6667, 0.221], ["Si", 0.8333, 0.1667, 0.221], ["C", 0.1667, 0.6667, 0.2348], ["C", 0.3333, 0.0, 0.2348], ["C", 0.1667, 0.1667, 0.2348], ["C", 0.3333, 0.5, 0.2348], ["C", 0.5, 0.8333, 0.2348], ["C", 0.5, 0.3333, 0.2348], ["C", 0.6667, 0.6667, 0.2348], ["C", 0.8333, 0.0, 0.2348], ["C", 0.6667, 0.1667, 0.2348], ["C", 0.8333, 0.5, 0.2348], ["C", 0.0, 0.8333, 0.2348], ["C", 0.0, 0.3333, 0.2348], ["H", 0.1667, 0.6667, 0.2583], ["H", 0.3333, 0.0, 0.2583], ["H", 0.1667, 0.1667, 0.2583], ["H", 0.3333, 0.5, 0.2583], ["H", 0.5, 0.8333, 0.2583], ["H", 0.5, 0.3333, 0.2583], ["H", 0.6667, 0.6667, 0.2583], ["H", 0.8333, 0.0, 0.2583], ["H", 0.6667, 0.1667, 0.2583], ["H", 0.8333, 0.5, 0.2583], ["H", 0.0, 0.8333, 0.2583], ["H", 0.0, 0.3333, 0.2583], ["O", 0.3816, 0.4719, 0.7371], ["O", 0.1097, 0.8943, 0.8758], ["O", 0.0023, 0.4493, 0.7969], ["P", 0.9144, 0.2916, 0.786], ["O", 0.414, 0.9962, 0.7655], ["O", 0.9644, 0.4584, 0.6382], ["O", 0.7605, 0.4358, 0.7218], ["O", 0.1687, 0.8497, 0.9645], ["O", 0.6139, 0.9398, 0.6834], ["O", 0.3377, 0.0089, 0.8132], ["O", 0.8817, 0.972, 0.8467], ["P", 0.897, 0.3162, 0.6589], ["O", 0.7554, 0.2799, 0.6736], ["O", 0.0026, 0.3239, 0.6811], ["P", 0.035, 0.0957, 0.8519], ["O", 0.63, 0.3716, 0.8435], ["La", 0.3484, 0.0867, 0.8624], ["La", 0.3569, 0.438, 0.9171], ["O", 0.3373, 0.157, 0.6379], ["O", 0.5228, 0.5157, 0.8004], ["O", 0.4248, 0.2658, 0.749], ["O", 0.3206, 0.938, 0.7127], ["La", 0.044, 0.9498, 0.7294], ["O", 0.8064, 0.0387, 0.9253], ["P", 0.0133, 0.8381, 0.6494], ["P", 0.7025, 0.874, 0.6732], ["O", 0.7657, 0.5275, 0.773], ["O", 0.2789, 0.2179, 0.8975], ["O", 0.15, 0.9209, 0.7724], ["P", 0.0252, 0.7273, 0.8774], ["O", 0.0123, 0.4875, 0.9653], ["O", 0.8622, 0.6668, 0.8725], ["La", 0.6951, 0.0093, 0.8242], ["O", 0.3722, 0.0188, 0.9109], ["O", 0.3129, 0.1743, 0.9633], ["P", 0.4514, 0.7925, 0.8762], ["O", 0.4356, 0.8039, 0.7378], ["O", 0.5805, 0.0811, 0.7252], ["P", 0.2723, 0.9102, 0.7869], ["O", 0.7474, 0.2272, 0.7852], ["La", 0.1174, 0.473, 0.8448], ["O", 0.8593, 0.3566, 0.8507], ["P", 0.0095, 0.3501, 0.9519], ["O", 0.6144, 0.1446, 0.8614], ["O", 0.3724, 0.473, 0.8459], ["O", 0.7114, 0.3505, 0.8952], ["La", 0.824, 0.1351, 0.7165], ["O", 0.8272, 0.6898, 0.7299], ["O", 0.1429, 0.8297, 0.6353], ["P", 0.8225, 0.927, 0.9419], ["O", 0.8588, 0.1885, 0.6361], ["O", 0.6539, 0.723, 0.6859], ["La", 0.1606, 0.0195, 0.9274], ["O", 0.8525, 0.6763, 0.9666], ["O", 0.518, 0.8691, 0.9055], ["P", 0.3609, 0.3254, 0.7263], ["O", 0.2458, 0.757, 0.7891], ["O", 0.9374, 0.1883, 0.8052], ["O", 0.8608, 0.9808, 0.6798], ["O", 0.0053, 0.6095, 0.7436], ["La", 0.7567, 0.5588, 0.9257], ["La", 0.6231, 0.1212, 0.9242], ["La", 0.1912, 0.5568, 0.7567], ["O", 0.013, 0.972, 0.6357], ["O", 0.8701, 0.6998, 0.6367], ["O", 0.9656, 0.0039, 0.9639], ["O", 0.3267, 0.6379, 0.8857], ["O", 0.6421, 0.834, 0.7945], ["O", 0.3322, 0.649, 0.9639], ["O", 0.0232, 0.3597, 0.9198], ["La", 0.6837, 0.5211, 0.6818], ["O", 0.4548, 0.3446, 0.6976], ["La", 0.4761, 0.121, 0.6746], ["O", 0.4955, 0.9843, 0.9639], ["La", 0.6483, 0.6243, 0.8501], ["O", 0.8396, 0.955, 0.7411], ["O", 0.3215, 0.5129, 0.6823], ["P", 0.8444, 0.5628, 0.7434], ["O", 0.2027, 0.2081, 0.7203], ["O", 0.8681, 0.2186, 0.9656], ["O", 0.5722, 0.5474, 0.8962], ["O", 0.1399, 0.3362, 0.9651], ["La", 0.2834, 0.7751, 0.9305], ["La", 0.6298, 0.7306, 0.7536], ["O", 0.6916, 0.8428, 0.9636], ["O", 0.3357, 0.2668, 0.8128], ["P", 0.3268, 0.5055, 0.6508], ["P", 0.7113, 0.3133, 0.8624], ["O", 0.33, 0.641, 0.6354], ["O", 0.6518, 0.3792, 0.6367], ["O", 0.4669, 0.506, 0.637], ["O", 0.3902, 0.8684, 0.858], ["O", 0.0165, 0.8285, 0.6814], ["O", 0.039, 0.6859, 0.9094], ["O", 0.8566, 0.8366, 0.9218], ["O", 0.5091, 0.5026, 0.9612], ["O", 0.9737, 0.3033, 0.7542], ["P", 0.3675, 0.4231, 0.814], ["P", 0.4371, 0.9471, 0.7337], ["O", 0.1961, 0.3682, 0.6354], ["O", 0.0835, 0.6644, 0.855], ["O", 0.5718, 0.7909, 0.8578], ["O", 0.0435, 0.2323, 0.8633], ["O", 0.6748, 0.3317, 0.9612], ["La", 0.5617, 0.2998, 0.7882], ["O", 0.6807, 0.8439, 0.6382], ["O", 0.4939, 0.0002, 0.6363], ["O", 0.2578, 0.4548, 0.7983]]}, "structure_after_r2scan": {"lattice_angstrom": [[9.228, 5.328, 0.0], [-9.228, 5.328, 0.0], [0.0, 0.0, 45.572]], "sites_fractional": [["Si", 0.991, 0.489, 0.6027], ["Si", 0.1668, 0.8332, 0.5994], ["Si", 0.0014, 0.9976, 0.6002], ["Si", 0.1688, 0.3347, 0.6], ["Si", 0.3331, 0.6636, 0.6005], ["Si", 0.3343, 0.162, 0.6038], ["Si", 0.4936, 0.4954, 0.6015], ["Si", 0.6664, 0.8335, 0.603], ["Si", 0.4987, 0.9987, 0.6018], ["Si", 0.6614, 0.3423, 0.6028], ["Si", 0.8366, 0.6674, 0.6006], ["Si", 0.8329, 0.1672, 0.6011], ["C", 0.1624, 0.6612, 0.5896], ["C", 0.3324, 0.9973, 0.587], ["C", 0.167, 0.1658, 0.5887], ["C", 0.3329, 0.4997, 0.5858], ["C", 0.5003, 0.8313, 0.5881], ["C", 0.4937, 0.3311, 0.5874], ["C", 0.6658, 0.6648, 0.5896], ["C", 0.833, 0.9991, 0.5887], ["C", 0.6664, 0.1707, 0.589], ["C", 0.8344, 0.5009, 0.5877], ["C", 0.9998, 0.8324, 0.5858], ["C", 0.0001, 0.3315, 0.5873], ["Si", 0.1654, 0.6651, 0.5466], ["Si", 0.3334, 0.0001, 0.5461], ["Si", 0.1673, 0.1666, 0.5466], ["Si", 0.3336, 0.4998, 0.5454], ["Si", 0.5003, 0.8328, 0.5465], ["Si", 0.4983, 0.3324, 0.5464], ["Si", 0.6661, 0.6659, 0.5468], ["Si", 0.833, 0.9998, 0.5465], ["Si", 0.6664, 0.168, 0.547], ["Si", 0.8337, 0.5001, 0.5463], ["Si", 1.0, 0.8332, 0.5452], ["Si", 0.9999, 0.3333, 0.546], ["C", 0.1667, 0.5, 0.5324], ["C", 0.3333, 0.8333, 0.5324], ["C", 0.1667, 1.0, 0.5324], ["C", 0.3333, 0.3333, 0.5324], ["C", 0.5, 0.6667, 0.5324], ["C", 0.5, 0.1667, 0.5324], ["C", 0.6667, 0.5, 0.5324], ["C", 0.8333, 0.8333, 0.5324], ["C", 0.6667, 1.0, 0.5324], ["C", 0.8333, 0.3333, 0.5324], ["C", 0.0, 0.6667, 0.5324], ["C", 0.0, 0.1667, 0.5324], ["Si", 0.1667, 0.5, 0.4908], ["Si", 0.3333, 0.8333, 0.4908], ["Si", 0.1667, 1.0, 0.4908], ["Si", 0.3333, 0.3333, 0.4908], ["Si", 0.5, 0.6667, 0.4908], ["Si", 0.5, 0.1667, 0.4908], ["Si", 0.6667, 0.5, 0.4908], ["Si", 0.8333, 0.8333, 0.4908], ["Si", 0.6667, 1.0, 0.4908], ["Si", 0.8333, 0.3333, 0.4908], ["Si", 0.0, 0.6667, 0.4908], ["Si", 0.0, 0.1667, 0.4908], ["C", 0.1667, 0.6667, 0.477], ["C", 0.3333, 0.0, 0.477], ["C", 0.1667, 0.1667, 0.477], ["C", 0.3333, 0.5, 0.477], ["C", 0.5, 0.8333, 0.477], ["C", 0.5, 0.3333, 0.477], ["C", 0.6667, 0.6667, 0.477], ["C", 0.8333, 0.0, 0.477], ["C", 0.6667, 0.1667, 0.477], ["C", 0.8333, 0.5, 0.477], ["C", 0.0, 0.8333, 0.477], ["C", 0.0, 0.3333, 0.477], ["Si", 0.1667, 0.6667, 0.4356], ["Si", 0.3333, 0.0, 0.4356], ["Si", 0.1667, 0.1667, 0.4356], ["Si", 0.3333, 0.5, 0.4356], ["Si", 0.5, 0.8333, 0.4356], ["Si", 0.5, 0.3333, 0.4356], ["Si", 0.6667, 0.6667, 0.4356], ["Si", 0.8333, 0.0, 0.4356], ["Si", 0.6667, 0.1667, 0.4356], ["Si", 0.8333, 0.5, 0.4356], ["Si", 0.0, 0.8333, 0.4356], ["Si", 0.0, 0.3333, 0.4356], ["C", 1.0, 0.5, 0.4219], ["C", 0.1667, 0.8333, 0.4219], ["C", 0.0, 0.0, 0.4219], ["C", 0.1667, 0.3333, 0.4219], ["C", 0.3333, 0.6667, 0.4219], ["C", 0.3333, 0.1667, 0.4219], ["C", 0.5, 0.5, 0.4219], ["C", 0.6667, 0.8333, 0.4219], ["C", 0.5, 1.0, 0.4219], ["C", 0.6667, 0.3333, 0.4219], ["C", 0.8333, 0.6667, 0.4219], ["C", 0.8333, 0.1667, 0.4219], ["Si", 1.0, 0.5, 0.3803], ["Si", 0.1667, 0.8333, 0.3803], ["Si", 0.0, 0.0, 0.3803], ["Si", 0.1667, 0.3333, 0.3803], ["Si", 0.3333, 0.6667, 0.3803], ["Si", 0.3333, 0.1667, 0.3803], ["Si", 0.5, 0.5, 0.3803], ["Si", 0.6667, 0.8333, 0.3803], ["Si", 0.5, 1.0, 0.3803], ["Si", 0.6667, 0.3333, 0.3803], ["Si", 0.8333, 0.6667, 0.3803], ["Si", 0.8333, 0.1667, 0.3803], ["C", 0.1667, 0.6667, 0.3665], ["C", 0.3333, 0.0, 0.3665], ["C", 0.1667, 0.1667, 0.3665], ["C", 0.3333, 0.5, 0.3665], ["C", 0.5, 0.8333, 0.3665], ["C", 0.5, 0.3333, 0.3665], ["C", 0.6667, 0.6667, 0.3665], ["C", 0.8333, 0.0, 0.3665], ["C", 0.6667, 0.1667, 0.3665], ["C", 0.8333, 0.5, 0.3665], ["C", 0.0, 0.8333, 0.3665], ["C", 0.0, 0.3333, 0.3665], ["H", 0.1667, 0.6667, 0.343], ["H", 0.3333, 0.0, 0.343], ["H", 0.1667, 0.1667, 0.343], ["H", 0.3333, 0.5, 0.343], ["H", 0.5, 0.8333, 0.343], ["H", 0.5, 0.3333, 0.343], ["H", 0.6667, 0.6667, 0.343], ["H", 0.8333, 0.0, 0.343], ["H", 0.6667, 0.1667, 0.343], ["H", 0.8333, 0.5, 0.343], ["H", 0.0, 0.8333, 0.343], ["H", 0.0, 0.3333, 0.343], ["Si", 0.0014, 0.5024, 0.0025], ["Si", 0.1686, 0.8372, 0.9994], ["Si", 0.9945, 0.9991, 0.0008], ["Si", 0.1649, 0.3333, 0.0023], ["Si", 0.334, 0.6625, 0.999], ["Si", 0.3309, 0.1677, 0.9969], ["Si", 0.5025, 0.4996, 0.9977], ["Si", 0.6683, 0.8326, 0.0005], ["Si", 0.4979, 0.9968, 0.9986], ["Si", 0.667, 0.3329, 0.9965], ["Si", 0.8353, 0.666, 0.0005], ["Si", 0.8355, 0.1734, 0.0028], ["C", 0.169, 0.6693, 0.0134], ["C", 0.3349, 0.0031, 0.013], ["C", 0.1636, 0.1653, 0.0132], ["C", 0.3344, 0.4976, 0.0135], ["C", 0.5004, 0.8311, 0.013], ["C", 0.5004, 0.3326, 0.0119], ["C", 0.667, 0.6665, 0.0136], ["C", 0.8316, 0.0027, 0.0141], ["C", 0.6651, 0.1662, 0.0128], ["C", 0.8326, 0.4976, 0.0138], ["C", 0.001, 0.8361, 0.0139], ["C", 0.0017, 0.3363, 0.0161], ["Si", 0.1674, 0.6676, 0.055], ["Si", 0.3338, 0.0011, 0.0544], ["Si", 0.1665, 0.166, 0.055], ["Si", 0.3341, 0.4995, 0.055], ["Si", 0.4997, 0.8325, 0.0547], ["Si", 0.5002, 0.3328, 0.0539], ["Si", 0.6659, 0.6659, 0.0549], ["Si", 0.8326, 0.0001, 0.0556], ["Si", 0.6654, 0.1666, 0.0547], ["Si", 0.8323, 0.4988, 0.0551], ["Si", 0.0006, 0.8341, 0.0551], ["Si", 0.0004, 0.334, 0.0565], ["C", 0.1667, 0.5, 0.0689], ["C", 0.3333, 0.8333, 0.0689], ["C", 0.1667, 1.0, 0.0689], ["C", 0.3333, 0.3333, 0.0689], ["C", 0.5, 0.6667, 0.0689], ["C", 0.5, 0.1667, 0.0689], ["C", 0.6667, 0.5, 0.0689], ["C", 0.8333, 0.8333, 0.0689], ["C", 0.6667, 1.0, 0.0689], ["C", 0.8333, 0.3333, 0.0689], ["C", 0.0, 0.6667, 0.0689], ["C", 0.0, 0.1667, 0.0689], ["Si", 0.1667, 0.5, 0.1105], ["Si", 0.3333, 0.8333, 0.1105], ["Si", 0.1667, 1.0, 0.1105], ["Si", 0.3333, 0.3333, 0.1105], ["Si", 0.5, 0.6667, 0.1105], ["Si", 0.5, 0.1667, 0.1105], ["Si", 0.6667, 0.5, 0.1105], ["Si", 0.8333, 0.8333, 0.1105], ["Si", 0.6667, 1.0, 0.1105], ["Si", 0.8333, 0.3333, 0.1105], ["Si", 0.0, 0.6667, 0.1105], ["Si", 0.0, 0.1667, 0.1105], ["C", 0.1667, 0.6667, 0.1243], ["C", 0.3333, 0.0, 0.1243], ["C", 0.1667, 0.1667, 0.1243], ["C", 0.3333, 0.5, 0.1243], ["C", 0.5, 0.8333, 0.1243], ["C", 0.5, 0.3333, 0.1243], ["C", 0.6667, 0.6667, 0.1243], ["C", 0.8333, 0.0, 0.1243], ["C", 0.6667, 0.1667, 0.1243], ["C", 0.8333, 0.5, 0.1243], ["C", 0.0, 0.8333, 0.1243], ["C", 0.0, 0.3333, 0.1243], ["Si", 0.1667, 0.6667, 0.1658], ["Si", 0.3333, 0.0, 0.1658], ["Si", 0.1667, 0.1667, 0.1658], ["Si", 0.3333, 0.5, 0.1658], ["Si", 0.5, 0.8333, 0.1658], ["Si", 0.5, 0.3333, 0.1658], ["Si", 0.6667, 0.6667, 0.1658], ["Si", 0.8333, 0.0, 0.1658], ["Si", 0.6667, 0.1667, 0.1658], ["Si", 0.8333, 0.5, 0.1658], ["Si", 0.0, 0.8333, 0.1658], ["Si", 0.0, 0.3333, 0.1658], ["C", 1.0, 0.5, 0.1794], ["C", 0.1667, 0.8333, 0.1794], ["C", 0.0, 0.0, 0.1794], ["C", 0.1667, 0.3333, 0.1794], ["C", 0.3333, 0.6667, 0.1794], ["C", 0.3333, 0.1667, 0.1794], ["C", 0.5, 0.5, 0.1794], ["C", 0.6667, 0.8333, 0.1794], ["C", 0.5, 1.0, 0.1794], ["C", 0.6667, 0.3333, 0.1794], ["C", 0.8333, 0.6667, 0.1794], ["C", 0.8333, 0.1667, 0.1794], ["Si", 1.0, 0.5, 0.221], ["Si", 0.1667, 0.8333, 0.221], ["Si", 0.0, 0.0, 0.221], ["Si", 0.1667, 0.3333, 0.221], ["Si", 0.3333, 0.6667, 0.221], ["Si", 0.3333, 0.1667, 0.221], ["Si", 0.5, 0.5, 0.221], ["Si", 0.6667, 0.8333, 0.221], ["Si", 0.5, 1.0, 0.221], ["Si", 0.6667, 0.3333, 0.221], ["Si", 0.8333, 0.6667, 0.221], ["Si", 0.8333, 0.1667, 0.221], ["C", 0.1667, 0.6667, 0.2348], ["C", 0.3333, 0.0, 0.2348], ["C", 0.1667, 0.1667, 0.2348], ["C", 0.3333, 0.5, 0.2348], ["C", 0.5, 0.8333, 0.2348], ["C", 0.5, 0.3333, 0.2348], ["C", 0.6667, 0.6667, 0.2348], ["C", 0.8333, 0.0, 0.2348], ["C", 0.6667, 0.1667, 0.2348], ["C", 0.8333, 0.5, 0.2348], ["C", 0.0, 0.8333, 0.2348], ["C", 0.0, 0.3333, 0.2348], ["H", 0.1667, 0.6667, 0.2583], ["H", 0.3333, 0.0, 0.2583], ["H", 0.1667, 0.1667, 0.2583], ["H", 0.3333, 0.5, 0.2583], ["H", 0.5, 0.8333, 0.2583], ["H", 0.5, 0.3333, 0.2583], ["H", 0.6667, 0.6667, 0.2583], ["H", 0.8333, 0.0, 0.2583], ["H", 0.6667, 0.1667, 0.2583], ["H", 0.8333, 0.5, 0.2583], ["H", 0.0, 0.8333, 0.2583], ["H", 0.0, 0.3333, 0.2583], ["O", 0.3953, 0.4397, 0.7351], ["O", 0.1192, 0.9069, 0.8733], ["O", 0.0003, 0.4003, 0.7895], ["P", 0.927, 0.2384, 0.7822], ["O", 0.3721, 0.9351, 0.7675], ["O", 0.9576, 0.4494, 0.6393], ["O", 0.7283, 0.3909, 0.7296], ["O", 0.1722, 0.8418, 0.9639], ["O", 0.594, 0.9081, 0.6852], ["O", 0.2628, 0.9199, 0.8146], ["O", 0.9667, 0.0365, 0.8578], ["P", 0.8847, 0.3062, 0.6598], ["O", 0.7391, 0.2699, 0.6734], ["O", 0.9833, 0.3124, 0.6837], ["P", 0.0981, 0.1774, 0.8648], ["O", 0.6158, 0.3184, 0.8414], ["La", 0.3702, 0.0505, 0.8564], ["La", 0.3722, 0.4469, 0.9201], ["O", 0.34, 0.1495, 0.6384], ["O", 0.5069, 0.439, 0.7985], ["O", 0.4113, 0.2196, 0.7497], ["O", 0.3071, 0.8822, 0.713], ["La", 0.0189, 0.9314, 0.7307], ["O", 0.8138, 0.0387, 0.9256], ["P", 0.0123, 0.8372, 0.6498], ["P", 0.6903, 0.8521, 0.6737], ["O", 0.798, 0.5251, 0.7762], ["O", 0.2065, 0.1873, 0.8874], ["O", 0.1037, 0.8465, 0.7692], ["P", 0.0377, 0.7417, 0.8774], ["O", 0.0115, 0.4839, 0.9655], ["O", 0.8766, 0.6669, 0.8697], ["La", 0.7383, 0.9769, 0.829], ["O", 0.3728, 0.022, 0.9069], ["O", 0.3052, 0.1665, 0.9619], ["P", 0.4907, 0.7844, 0.8786], ["O", 0.432, 0.765, 0.7415], ["O", 0.5568, 0.044, 0.7307], ["P", 0.2228, 0.8395, 0.7858], ["O", 0.7587, 0.1694, 0.7795], ["La", 0.1426, 0.5228, 0.8315], ["O", 0.8772, 0.3748, 0.8457], ["P", 0.0063, 0.3455, 0.9523], ["O", 0.6607, 0.1292, 0.8611], ["O", 0.3847, 0.4914, 0.8392], ["O", 0.7276, 0.3426, 0.8921], ["La", 0.7945, 0.104, 0.7177], ["O", 0.8262, 0.6559, 0.7289], ["O", 0.1445, 0.8316, 0.6361], ["P", 0.8235, 0.9233, 0.9421], ["O", 0.8526, 0.1806, 0.6372], ["O", 0.6515, 0.7007, 0.6842], ["La", 0.1509, 0.9925, 0.9266], ["O", 0.8452, 0.6654, 0.9662], ["O", 0.5342, 0.8821, 0.9061], ["P", 0.361, 0.2868, 0.7257], ["O", 0.2045, 0.6874, 0.7877], ["O", 0.9528, 0.1477, 0.8044], ["O", 0.8457, 0.964, 0.6823], ["O", 0.9969, 0.5566, 0.738], ["La", 0.7688, 0.5544, 0.9237], ["La", 0.6381, 0.1285, 0.9242], ["La", 0.1866, 0.5, 0.747], ["O", 0.0088, 0.9699, 0.6364], ["O", 0.8715, 0.6971, 0.6377], ["O", 0.9672, 0.9983, 0.9638], ["O", 0.3655, 0.6379, 0.8911], ["O", 0.677, 0.768, 0.806], ["O", 0.3326, 0.6472, 0.9638], ["O", 0.0114, 0.3514, 0.9201], ["La", 0.6746, 0.4913, 0.6821], ["O", 0.4522, 0.299, 0.6973], ["La", 0.4451, 0.0729, 0.6759], ["O", 0.4962, 0.9855, 0.9632], ["La", 0.6447, 0.582, 0.8449], ["O", 0.8068, 0.9158, 0.7437], ["O", 0.3125, 0.5008, 0.6832], ["P", 0.8473, 0.535, 0.744], ["O", 0.2011, 0.1797, 0.7194], ["O", 0.8656, 0.215, 0.9662], ["O", 0.5634, 0.5002, 0.8958], ["O", 0.1379, 0.3332, 0.9651], ["La", 0.2966, 0.7737, 0.929], ["La", 0.6307, 0.6965, 0.759], ["O", 0.6924, 0.8429, 0.9638], ["O", 0.2911, 0.2312, 0.8233], ["P", 0.3212, 0.4986, 0.6514], ["P", 0.7302, 0.2983, 0.8596], ["O", 0.3281, 0.6366, 0.6366], ["O", 0.6587, 0.392, 0.6358], ["O", 0.4605, 0.4972, 0.6381], ["O", 0.4382, 0.8443, 0.8539], ["O", 0.0222, 0.8343, 0.6819], ["O", 0.0482, 0.7206, 0.9112], ["O", 0.8526, 0.8286, 0.9222], ["O", 0.5065, 0.5026, 0.962], ["O", 0.9903, 0.2403, 0.7511], ["P", 0.3547, 0.3885, 0.8126], ["P", 0.4169, 0.8993, 0.7363], ["O", 0.1896, 0.3631, 0.6362], ["O", 0.1197, 0.6792, 0.8617], ["O", 0.6236, 0.7783, 0.8674], ["O", 0.0999, 0.3143, 0.8592], ["O", 0.6769, 0.3309, 0.9609], ["La", 0.6009, 0.2809, 0.7792], ["O", 0.6771, 0.8388, 0.6386], ["O", 0.4945, 0.9893, 0.6364], ["O", 0.2613, 0.4224, 0.7918]]}, "definitions": "The barrier for holes is the channel's valence edge less the insulator's, and that for electrons is the insulator's conduction edge less the channel's. By our own rule, the glass's valence edge passes over one filled level for every 20 anions, which in oxides usually puts it 0.2 to 0.7 eV under the highest, and with nitrogen can put it further. Its conduction edge passes over up to as many empty levels that are spread over fewer than ten atoms.", "run_times": ["r²SCAN and HSE06 on the channel's crystal (8 atoms): 8 s on 16 vCPUs (Intel Xeon).", "melt, quench and vibrations of the glass with PET-MAD, 6 runs (102 atoms): 2,076 to 2,611 s each on 4 vCPUs (AMD EPYC).", "r²SCAN relaxation of the glass in the DFT code, 6 runs (102 atoms): 250 to 768 s each on 16 vCPUs (AMD EPYC, Intel Xeon).", "levels of the glass in the DFT code, once with HSE06 and twice with dielectric-dependent PBE0, 6 runs (102 atoms): 249 to 305 s each on 16 vCPUs (AMD EPYC).", "melt and quench of the insulator on the channel with PET-MAD, 10 runs (276 atoms): 1,355 to 2,078 s each on 16 vCPUs (AMD EPYC).", "r²SCAN relaxation of the stack in the DFT code, 10 runs (372 atoms): 256 to 1,063 s each on 16 vCPUs (AMD EPYC, Intel Xeon)."]}